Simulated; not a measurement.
{"film": "amorphous Ga–Zn oxide (Ga:Zn = 5:1)", "atoms_in_a_cell": {"Ga": 60, "Zn": 12, "O": 102}, "method": "Plane-wave PAW calculations in our DFT code, on periodic amorphous cells of about 72 metal atoms, which a learned potential quenched and r²SCAN relaxed. The other methods are single points there, and the nuclei are at rest. DD-PBE0 has 1/ε∞ of exact exchange, and HISS is a double range-separated hybrid. DD-RSH-CAM has Thomas and Fermi's range here, counting the d shells, which isn't fitted to ε(q) as the published method's is. In the gaps that share is 0.309 and that range 1.29 Å⁻¹, while for ε∞ DD-PBE0's share is 1.11 over r²SCAN's ε∞ of the cell. The structures are from the one k-point (¼, ¼, ¼), and the levels and masses from a 2×2×2 mesh that includes Γ. Permittivities are by perturbation theory, with the field on a shifted 2×2×2 mesh. The middle of the smooth cutoff is at 540 eV, or 510 in the hybrids and 570 in TASK, and the ageing's trials were at 330.", "film's_making": "The film is modelled by 8 cubic, periodic and stoichiometric cells of 174 atoms, with no surface and no hydrogen of their own. A learned potential cooled each from a melt, at 10 K/ps from 1,900 to 700 K, at no pressure. r²SCAN relaxed the cells to zero pressure, though a cube keeps a shear stress of about 1 GPa, and aged them: it put a vacancy (neutral, and +2) or a proton at each O, or a hydride beside each metal atom, relaxed, undid that and relaxed again, and kept any form that was over 0.04 eV lower with no O–O or metal–metal bond. A wider search can still find lower ones. A sputtered or ALD film isn't made so, and its structure may differ.", "definitions": "The gap is from the highest filled level to the lowest empty one. The former is a localised tail state, so it isn't a Tauc gap. An edge's zero is the electrostatic potential within 0.5 Å of the O nuclei, less the free atom's, as a mean. It depends on the PAW datasets, so only changes between films in one method mean anything. Those aren't band offsets, since the zero moves with O's neighbours, as a core level does. The mass is the mean of three at the conduction band's minimum, with no carriers. The ions' part is harmonic and at fixed strain, and one soft mode can raise it greatly, so a film's is its cells' median. A metal atom is bonded to each O within 2.65 Å for In, 2.4 for Ga and 2.5 for Zn. The number of atoms that a state is spread over is the inverse of the sum of their shares' squares. Bragg strength is the mean of the three largest |⟨exp(ik·r)⟩|², and crystal-like atoms are counted by Steinhardt's q₆, each for the more ordered of the cations and the anions. A cell that passed 0.35 or 25% was dropped.", "known_errors": "In one cell of InGaZnO₄, Γ alone gave gaps within 0.05 eV (1.1%) of this mesh's in r²SCAN, TASK, HSE06, PBE0, DD-RSH-CAM and G₀W₀, and finer meshes raised r²SCAN's ε∞ by 0.4%. G₀W₀'s gap there, at Γ, was 21% wider from HSE06 than from r²SCAN. Before any ageing, eight cells of InGaZnO₄ that were three times as large had mean gaps at Γ 11 ± 4% narrower in r²SCAN and 7 ± 2% in HSE06 than eight of this size (with standard errors). So the gap isn't converged in size, probably since a larger cell holds a deeper tail state. In r²SCAN those cells were 1.3 ± 0.8% denser, and their mean bonds 0.1 to 0.2% longer. For ten cells drawn at random across the films, r²SCAN in VASP (at 600 eV, with its own PAW datasets) gave gaps at Γ 1.2 to 2.7% narrower than our DFT code's, and pressures of 0.8 to 1.1 GPa, which our DFT code's stiffnesses turn into 0.8 to 1.2% more volume. With harder datasets, at 750 eV and Γ alone, one of them had −0.6 GPa.", "lab_check": "Against measured films, r²SCAN's densities of InGaZnO₄, In₂O₃ and Ga₂O₃ were 2.3% off and the peaks of six bond lengths 0.9% (root mean squares), within our bars of 5 and 2%. Ten measured gaps, of eight compositions from In:Ga:Zn 1:0:1 to Ga₂O₃, were compared with the nearest of ours. On average HSE06's were 21% too narrow, which misses our bar of 15%, r²SCAN's 56%, TASK's 25% and those of G₀W₀ on r²SCAN 6%, while HISS's were 8% too wide, DD-PBE0's 9% and DD-RSH-CAM's 34%. A measured gap is an extrapolated onset, which leaves out the tail states that set these. HSE06's changes with composition were off by 18% of the measured changes (0.14 eV), within our bar of 50%. With no bar set, for InGaZnO₄ and Ga₂O₃ the root of DD-PBE0's ε∞ was 3 to 5% under the refractive index at 620 to 980 nm, and that ε∞ with the ions' part was 1 and 10% over the static permittivity. The masses and edges weren't checked.", "network_in_r²SCAN": {"percent_of_atoms_by_their_number_of_bonds": {"Ga": {"4": 60, "5": 38, "6": 2}, "Zn": {"3": 2, "4": 66, "5": 29, "6": 3}, "O": {"2": 2, "3": 85, "4": 13, "5": 0}}, "bonds'_quartiles_Å": {"Ga–O": [1.842, 1.875, 1.924], "Zn–O": [1.952, 2.003, 2.07]}, "percent_of_linked_polyhedra_that_share": {"a corner": 88, "an edge": 12, "a face": 0}, "radius_of_a_cell's_widest_void_to_the_nuclei_Å": 2.5, "Bragg_strength": 0.17, "percent_of_crystal-like_atoms": 2, "mean_Bader_charges_e": {"Ga": 1.97, "Zn": 1.35, "O": -1.32}}, "edge_states_in_HSE06": {"highest_filled": {"atoms_that_it_is_spread_over": 10, "percent_on": {"Ga": 4, "Zn": 10, "O": 86}}, "lowest_empty": {"atoms_that_it_is_spread_over": 162, "percent_on": {"Ga": 39, "Zn": 9, "O": 53}}}, "warnings_on_these_values": ["permittivities: soft_polar_mode (in 7 of 8 cells)"], "values": {"gap, in eV": {"mean": {"r²SCAN": 2.2, "TASK": 3.37, "HSE06": 3.41, "HISS": 4.39, "DD-PBE0": 4.72, "DD-RSH-CAM": 5.53, "G₀W₀ on r²SCAN": 4.17}, "standard_deviation_over_cells": {"r²SCAN": 0.09, "TASK": 0.12, "HSE06": 0.1, "HISS": 0.12, "DD-PBE0": 0.11, "DD-RSH-CAM": 0.13, "G₀W₀ on r²SCAN": 0.12}}, "valence edge against a reference at the O atoms, in eV": {"mean": {"r²SCAN": -10.15, "TASK": -10.64, "HSE06": -10.99, "HISS": -12.01, "DD-PBE0": -11.84, "DD-RSH-CAM": -12.64}, "standard_deviation_over_cells": {"r²SCAN": 0.09, "TASK": 0.11, "HSE06": 0.11, "HISS": 0.11, "DD-PBE0": 0.11, "DD-RSH-CAM": 0.14}}, "conduction edge against a reference at the O atoms, in eV": {"mean": {"r²SCAN": -7.94, "TASK": -7.28, "HSE06": -7.58, "HISS": -7.62, "DD-PBE0": -7.12, "DD-RSH-CAM": -7.1}, "standard_deviation_over_cells": {"r²SCAN": 0.03, "TASK": 0.04, "HSE06": 0.03, "HISS": 0.03, "DD-PBE0": 0.03, "DD-RSH-CAM": 0.03}}, "electron's effective mass, in m₀": {"mean": {"r²SCAN": 0.281, "TASK": 0.332, "HSE06": 0.298}, "standard_deviation_over_cells": {"r²SCAN": 0.004, "TASK": 0.004, "HSE06": 0.004}}, "optical permittivity ε∞": {"mean": {"r²SCAN": 3.56, "DD-PBE0": 3.24}, "standard_deviation_over_cells": {"r²SCAN": 0.03, "DD-PBE0": 0.03}}, "ions' part of the static permittivity": {"median": {"r²SCAN": 7.8}, "standard_deviation_over_cells": {"r²SCAN": 0.5}}, "density, in g/cm³": {"mean": {"r²SCAN": 5.2}, "standard_deviation_over_cells": {"r²SCAN": 0.05}}, "mean Ga–O bond, in Å": {"mean": {"r²SCAN": 1.896}, "standard_deviation_over_cells": {"r²SCAN": 0.006}}, "mean Zn–O bond, in Å": {"mean": {"r²SCAN": 2.028}, "standard_deviation_over_cells": {"r²SCAN": 0.009}}, "mean number of bonds of Ga": {"mean": {"r²SCAN": 4.42}, "standard_deviation_over_cells": {"r²SCAN": 0.07}}, "mean number of bonds of Zn": {"mean": {"r²SCAN": 4.33}, "standard_deviation_over_cells": {"r²SCAN": 0.11}}, "mean number of bonds of O": {"mean": {"r²SCAN": 3.11}, "standard_deviation_over_cells": {"r²SCAN": 0.04}}}, "ageing_in_r²SCAN": {"trials": 3644, "of_which_lowered_the_cell": 21, "lower_forms_taken": 17, "each_cell's_fall_in_energy_eV": [1.48, 0.28, 0.0, 0.0, 0.17, 0.0, 0.16, 0.0], "like_trials_afterwards_at_random_sites": 192, "falls_of_over_0.04_eV_in_those": []}, "note_on_the_runs": "A run of the ageing, or of its test, holds dozens to hundreds of relaxations, of which only the longest gives the steps and atoms below. A figure in a warning there is one run's.", "run_times": ["anneals by molecular dynamics, and relaxations with a learned potential, and not DFT, 7 runs (174 atoms): 143 to 1,041 s each on one shared H100.", "r²SCAN relaxation of the atoms and the volume, in our DFT code, 9 runs (174 atoms): 33 to 54 s each on 16 vCPUs (AMD EPYC).", "r²SCAN relaxations that age the cell, in our DFT code, 11 runs (173 to 175 atoms): 224 to 1,214 s each on one H200.", "r²SCAN relaxation of the atoms and the volume, in our DFT code, 4 runs (174 atoms): 8 to 14 s each on one H200.", "permittivities by perturbation theory, in r²SCAN and then DD-PBE0, in our DFT code, 8 runs (174 atoms): 158 to 175 s each on one H200.", "single points in r²SCAN, TASK, HSE06, HISS, DD-PBE0, DD-RSH-CAM, with the search for lower states, in our DFT code, 8 runs (174 atoms): 177 to 188 s each on one H200.", "G₀W₀ on r²SCAN, in our DFT code, 8 runs (174 atoms): 32 to 56 s each on one H200.", "effective masses by perturbation theory, in r²SCAN, TASK and HSE06, in our DFT code, 8 runs (174 atoms): 20 to 25 s each on one H200.", "r²SCAN relaxations that test the cell's ageing, in our DFT code, 8 runs (173 atoms): 74 to 96 s each on one H200."]}